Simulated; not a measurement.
{"formula": "Lu2Ti4O11", "space_group": "C2/c", "property": "point defect", "of": {"defect": "Ti on Lu's site"}, "method": {"name": "DD-RSH-CAM supercell at one k-point, with the atoms held where r²SCAN left them after a search in PBEsol, and corrected for its size", "program": "VASP 6.6.1, with our DFT code for the band gap and the permittivities, and pydefect 0.10.1 for the correction"}, "notes": ["Charges from +1 to −3 were calculated, in a supercell of 102 atoms whose images lie 10.0 Å apart. There, at one mean-value k-point, away from Γ, VASP relaxed 21 defect structures with PBEsol, and then, with r²SCAN, the best at each charge that the defect held. A relaxation stops, often at its first step in the second functional, once it is predicted to gain under 4 meV more in the first or 8 meV in the second, and that gain is counted. One that runs out of steps may have up to 50 meV left. The size correction (after Kumagai and Oba) uses a static permittivity of 18 to 47 by axis.", "VASP then ran DD-RSH-CAM on five of the defect's structures and on the perfect cell, with the atoms held. Those are the states that were stable in r²SCAN or might become so, with any other spin that lay lowest in PBEsol but that neither of the two could hold, and the hybrid hasn't tested any other charge. The valence-band top is the perfect cell's highest level, moved by r²SCAN's step from its k-point to the true top, and the gap of 6.0 eV is DD-RSH-CAM's by our DFT code. DD-RSH-CAM's share of exact exchange falls from 100% at short range to 20% at long range, which is the inverse of the crystal's electronic permittivity, and is half way between at 0.3 Å. Where a band edge is made of d levels whose shell isn't full, DD-RSH-CAM's gap can be far too wide: by 1 to 3 eV in the monoxides from MnO to NiO (Liu et al., 2020, J. Phys.: Condens. Matter 32, 015502). In our tests it is 0.7 eV too wide in TiO₂, whose shell is empty, and in LiCoO₂, whose cobalt has no moment, it is 6.5 eV where HSE06 gives 4.2.", "The remaining notes are on the crystal's structure and ground state.", "In a wide-gap oxide of Ti, V, Nb, Ta, Mo or W, the gap in r²SCAN is typically 0 to 15% below the measured edge of absorption, by our tests."], "caution": "Some of these results are doubtful; see the notes after them.", "values": {"stable_charges": null, "transition_levels": null}, "structure": {"cell": {"a": 13.235, "b": 4.991, "c": 12.79, "beta": 111.08}, "sites": [["Lu", "8f", 0.1883, -0.0021, 0.1156], ["Ti", "8f", 0.0319, 0.4815, 0.4031], ["Ti", "8f", 0.1118, 0.0161, 0.8236], ["O", "4e", 0, 0.6819, 0.25], ["O", "8f", 0.0427, 0.1607, 0.1681], ["O", "8f", 0.0763, 0.3504, 0.5551], ["O", "8f", 0.1275, 0.2024, 0.9545], ["O", "8f", 0.1641, 0.3103, 0.39], ["O", "8f", 0.2202, 0.1539, 0.7885]], "relaxed_in": "r²SCAN", "starting_structure": "a guess, made by putting other elements into another crystal's structure, and relaxing or resizing it with learned potentials"}, "ground_state": {"method": "r²SCAN", "program": "our DFT code", "energy_above_hull_meV_per_atom": 5, "magnetic_order": "none"}, "notes_on_the_results": {"notes": ["Its levels in DD-RSH-CAM aren't settled, since not every run finished soundly.", "Counting from the valence-band top, the study from r²SCAN's energies, in HSE06's gap of 4.8 eV, has (+1/0) at 3.81 eV; (0/−1) at 4.06 eV; (−1/−2) at 4.30 eV; (−2/−3) at 4.33 eV. That puts (+1/0) 0.99 eV, (0/−1) 0.75 eV, (−1/−2) 0.51 eV and (−2/−3) 0.47 eV below HSE06's conduction-band bottom. Not all of that study's levels are settled.", "These further numbers aren't settled. By DD-RSH-CAM's own states, at +1, 0 and −1, (+1/0) lies 2.32 eV below the conduction-band bottom, and (0/−1) lies 1.35 eV below the conduction-band bottom."], "on_the_method": {"known_error": "This sort of defect wasn't checked systematically, but donors' levels deeper than 0.1 eV were 0.4 eV from measured ones on average, and anion vacancies' 0.2 eV."}}, "run_times": {"this_property": ["Our DFT code, r²SCAN DFPT permittivity and Born charges with their ground state (34 atoms, 30 k-points, further k-points of its own for the field's response): 49 s on 16 vCPUs (Intel Xeon).", "Our DFT code, RPA@r²SCAN dielectric matrix at one q-point with its ground state (34 atoms, 3 k-points, 1,644 empty bands, 150 eV screening cutoff): 51 s on 16 vCPUs (AMD EPYC).", "Our DFT code, DD-RSH-CAM single point (34 atoms, 25 k-points): 3.8 min on 16 vCPUs (Intel Xeon).", "Our DFT code, DD-RSH-CAM's screened stand-in single point with band energies (34 atoms, 25 k-points, bands at 5 k-points): 4.0 min on 16 vCPUs (AMD EPYC).", "Our DFT code, r²SCAN single point (34 atoms, 30 k-points): 36 s on 4 vCPUs (Intel Xeon).", "Our DFT code, HSE06 single point with band energies (34 atoms, 25 k-points, bands at 5 k-points): 3.6 min on 16 vCPUs (AMD EPYC).", "Our DFT code, r²SCAN single point with band energies (34 atoms, 54 k-points, bands at 4 k-points): 7 s on 16 vCPUs (AMD EPYC).", "Our DFT code, r²SCAN DFPT Γ-point phonons, permittivity and Born charges with their ground state (34 atoms, 30 k-points, further k-points of its own for the field's response): 2.1 min on 16 vCPUs (AMD EPYC).", "pydefect, finite-size charge corrections, 25 runs: 2 to 4 s each on 4 vCPUs, summing to 60 s.", "Its runs, timed or not, include those on the perfect crystal, and the semilocal search for the defect's structures."]}}